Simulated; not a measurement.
{"formula": "Sc3Co2Cd", "space_group": "P4/mmm", "property": "magnetic ground state among collinear orders", "method": {"name": "r²SCAN", "program": "dft", "known_error": "On metals of V to Ni other than oxides and halides in our tests, it told rightly whether a magnet has a net moment or is an antiferromagnet in 82 of 96, made strong magnets' net moments 14% too large on average, and gave moments to 13 of 22 that have no magnetic order. Its competing phases and elements may have used any of our builds. Put on one zero, their energies agreed within 0.13 meV per atom in nine of ten, but about one magnetic run in fifty ended in another state."}, "notes": ["The moments are spins alone, and a site's is that within a sphere whose radius is about 0.4 of its atom's shortest bond.", "A label such as Sc1 counts that element's sites, in the structure's order.", "Plain r²SCAN's moments in the antiferromagnetic metals that we tested were about right where the measured ones are large, but 1 to 2 μB too high where those are about 2 μB or less. Plain r²SCAN also gives moments, small or large, to many metals that have no magnetic order."], "caution": "Some of these results are doubtful; see the notes after them.", "values": {"magnetic_order": "antiferromagnetic", "kind_of_order_is_decided_in_this_method": true, "net_moment_μB_per_formula_unit": 0.0, "site_moments_μB": {"Sc1": [0.33, -0.33], "Sc2": [0.2, -0.2], "Co": [1.33, -1.33]}, "list_of_orders": [{"order": "the ground state's order (spins opposed in none of the Co–Co pairs at 3.18 Å, none at 3.25 Å and all at 7.29 Å)", "energy_meV_per_magnetic_atom": -6.2}, {"order": "parallel spins", "energy_meV_per_magnetic_atom": 0}, {"order": "spins opposed in none of the Co–Co pairs at 3.18 Å, all at 3.25 Å and all at 7.29 Å", "energy_meV_per_magnetic_atom": 47}, {"order": "spins opposed in none of the Co–Co pairs at 3.18 Å, all at 3.25 Å and none at 7.29 Å", "energy_meV_per_magnetic_atom": 55}, {"order": "spins opposed in all of the Co–Co pairs at 3.18 Å, none at 3.25 Å and none at 7.29 Å", "energy_meV_per_magnetic_atom": 161}]}, "structure": {"cell": {"a": 3.2, "c": 10.381}, "sites": [["Sc", "1a", 0, 0, 0], ["Sc", "2g", 0, 0, 0.296], ["Co", "2h", 0.5, 0.5, 0.1549], ["Cd", "1d", 0.5, 0.5, 0.5]], "relaxed_in": "r²SCAN", "starting_structure": "a calculated one, made by putting other elements into a structure from the Materials Project or the Crystallography Open Database and relaxing it with the learned potential PET-OMat"}, "ground_state": {"method": "r²SCAN", "program": "dft", "energy_above_hull_meV_per_atom": 0}, "notes_on_the_results": {"notes": ["By their coarse meshes of k-points, the list's energies can be several meV off.", "Spins are parallel out to 6.40 Å, and opposed in 8% of the Co–Co pairs at 7.16 Å and in 1/3 at 7.85 Å. The spins form (001) layers 3.2 to 7.2 Å apart, two up and two down.", "This is the lowest state found from 15 collinear starts. The list's distances and energies, per Co, are from rougher runs with fewer k-points, on the structure relaxed from parallel spins. With the two compared states relaxed and with the full k-points, this state lies 10.6 meV per Co below parallel spins. The list leaves out further states, from +73 up."]}}